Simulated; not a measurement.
{"formula": "Rh2CuSn", "space_group": "Fm-3m", "property": "dilute substitutional solute", "of": {"solute": "Pt"}, "method": {"name": "r²SCAN supercell, relaxed in a fixed cell and corrected for its strain", "program": "dft", "known_error": "In pure non-magnetic metals, plain r²SCAN missed 22 measured heats of solution by 0.13 eV on average and up to 0.5, 32 changes of volume by 0.6 Å³ and up to 3.8, with transition metals' the worst, and 18 bindings with a vacancy by 0.07 eV and up to 0.2, and all three heats at saturation were 0.3 to 0.7 eV too high; no compound was checked."}, "notes": ["One atom of Pt took the place of one of Rh or Cu or Sn in a supercell of 64 atoms that repeats every 10.7 Å, and the atoms were relaxed in the fixed cell. Each of three unlike sites was calculated.", "The values leave out spin–orbit coupling."], "structure": {"cell": {"a": 6.154}, "sites": [["Rh", "8c", 0.25, 0.25, 0.25], ["Cu", "4a", 0, 0, 0], ["Sn", "4b", 0.5, 0.5, 0.5]], "relaxed_in": "r²SCAN", "starting_structure": "a measured one from the Crystallography Open Database"}, "values": {"replaces": "Rh", "heat_of_solution_from_its_element_eV": -0.59, "chemical_potential_of_the_replaced_atom_for_that_heat_from_its_element_eV": -0.49, "heat_of_solution_at_saturation_eV": -0.02, "change_of_volume_Å3_per_solute_atom": 1.8}, "ground_state": {"method": "r²SCAN", "program": "dft", "energy_above_hull_meV_per_atom": 0, "magnetic_order": "none"}, "notes_on_the_results": {"notes": ["Its heat of solution on Rh is −0.59 eV, counted from fcc Pt (space group Fm-3m), so dissolving it gives off heat. That is for the growth of the host that favours the solute most, with a chemical potential, counted from the element at 0 K, of −0.49 eV for Rh, in equilibrium with elemental Cu and solid RhSn (structure by analogy). The heat would be 0.34 eV on Cu and 0.81 eV on Sn, in the growth that favours each. So those differences needn't be site preferences. The Pt prefers the site of Rh to that of Cu by 1.28 eV where the host is grown poorest in Rh, the site of Rh to that of Cu by 0.43 eV where it is poorest in Cu, and the site of Rh to that of Cu by 0.79 eV where it is poorest in Sn. At saturation the heat on Rh is −0.02 eV, with chemical potentials, counted from the elements at 0 K, of −0.20 eV for Pt and −0.13 eV for Rh, in equilibrium with solid PtSn from the Materials Project and solid Pt₄Cu₃Sn from Alexandria. That heat depends on how stable solid Pt₄Cu₃Sn really is, for which only a predicted structure was used. With little or no cost even then, it may dissolve far beyond the dilute limit, or form a compound that isn't listed.", "With the Pt on Rh, relaxing moves the nearest atoms: 4 Cu by under 0.01 Å; 4 Sn by 0.05 Å outwards; 6 Rh by 0.02 Å inwards. The Pt stays on the site, and as nearest neighbours has 4 Cu at 2.67 Å, 4 Sn at 2.71 Å and 6 Rh at 3.06 Å. By the cell's stress and the host's bulk modulus, each atom of Pt would swell the crystal by 1.8 Å³, or 12% of a mean atom's volume. The Pt has next to no moment.", "On Cu the Pt would change the volume by +4.8 Å³, and has 8 Rh at 2.71 Å and 6 Sn at 3.07 Å. On Sn it would change the volume by −2.7 Å³, and has 8 Rh at 2.66 Å and 6 Cu at 3.03 Å.", "No site between the atoms was calculated. Each cell was relaxed again after the Pt had been pushed 0.3 Å off its place, so that no symmetry could hold it. That gained no more than 0.02 eV. A lower form may still have been missed. Zero-point motion and the entropy of vibrations are left out."]}, "run_times": {"this_property": ["Choice of a supercell: 2 s on 16 vCPUs (AMD EPYC).", "r²SCAN single point, 3 runs (4 atoms, 3,456 k-points): 8 to 9 s each on 4 vCPUs, summing to 25 s.", "r²SCAN single point, 6 runs (64 atoms): from 24 s (3×3×3 k-mesh, spin-polarised) to 92 s (6×6×6 k-mesh) on 16 vCPUs (AMD EPYC), summing to 5.5 min.", "r²SCAN relaxation in a fixed cell, 9 runs (64 atoms, 3×3×3 k-mesh): from 15 s (4 steps) to 2.3 min (5 steps) on 16 vCPUs (AMD EPYC), summing to 8.5 min.", "Together these used 3.8 vCPU-hours.", "Its runs, timed or not, include those on the perfect crystal, but not any shared ones behind its elements' energies and its competing phases."]}}